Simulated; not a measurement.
{"formula": "Ti3SiC2", "space_group": "P6_3/mmc", "property": "sound speeds, the Debye temperature, and rough estimates of the thermal conductivity", "method": {"name": "Christoffel's equation for sound, starting from the crystal as relaxed in optB86b-vdW", "program": "VASP 6.6.1", "run_in": "optB86b-vdW", "by_quantity": ["Debye temperature, longitudinal speed of sound, transverse speed of sound: optB86b-vdW, from the elastic constants"], "in_general": "The elastic constants, from strained cells in the ground state's own method, give the speeds and the Debye temperature. Cahill's model gives the conductivity of a glass, and Slack's formula a rough one for the crystal, with no scattering calculated and the anharmonicity guessed from Poisson's ratio. In our test on 51 measured crystals, with r²SCAN's elastic constants, Slack's was typically off by a factor of 2.6, either way. The ground state's own program gives the stresses. Our own scripts fit the elastic constants to them, and apply the published formulas."}, "structure": {"cell": {"a": 3.062, "c": 17.643}, "sites": [["Ti", "2a", 0, 0, 0], ["Ti", "4f", "1/3", "2/3", 0.135], ["Si", "2b", 0, 0, 0.25], ["C", "4f", "1/3", "2/3", 0.5723]], "relaxed_in": "optB86b-vdW", "starting_structure": "a measured one from the Crystallography Open Database"}, "values": {"longitudinal_sound_speed_of_a_polycrystal_in_km/s": 9.18, "shear_sound_speed_of_a_polycrystal_in_km/s": 5.63, "Debye_mean_of_the_sound_speeds_in_km/s": 6.21, "highest_sound_speed_in_any_direction_in_km/s": 9.31, "lowest_sound_speed_in_any_direction_in_km/s": 5.35, "acoustic_impedance_of_a_polycrystal_in_MRayl": 41.6, "Debye_temperature_from_the_elastic_constants_in_K": 809, "least_lattice_thermal_conductivity_at_300_K_by_Cahill's_model_in_W/(m_K)": 1.51, "lattice_thermal_conductivity_at_300_K_by_Slack's_formula_in_W/(m_K)": null}, "notes_on_the_results": {"notes": ["Sound, from the elastic constants by VASP's optB86b-vdW: in a polycrystal 9.18 km/s lengthwise and 5.63 in shear, from a bulk modulus of 191 GPa, a shear modulus of 144 GPa and a density of 4.54 g/cm³. Its acoustic impedance is 41.6 MRayl.", "The three waves' speeds in km/s are 9.07, 5.87 and 5.57 along a; 8.90, 5.87 and 5.87 along c. Over all directions they range from 5.35 to 9.31.", "Debye temperature: 809 K, from a mean speed of 6.21 km/s, which is over the single crystal's directions and weights the slowest waves most.", "Cahill's model gives 1.51 W/(m K) at 300 K for the conductivity that its lattice would have as a glass, which is roughly the least that it could have.", "In optB86b-vdW it is a metal, whose electrons carry and scatter heat, so Slack's estimate is left out."]}, "run_times": {"this_calculation": ["The learned potential PET-OMat, finite-difference Hessian to precondition DFT's relaxation, 4 runs (12 atoms): 11 to 15 s each on 4 vCPUs (Intel Xeon), summing to 50 s.", "VASP, optB86b-vdW relaxation in a fixed cell for the elastic constants, 4 runs (12 atoms, 1,444 k-points): from 7.8 min (2 steps) to 31 min (3 steps) on 16 vCPUs (Intel Xeon), summing to 80 min.", "Together these used 21 vCPU-hours."]}}